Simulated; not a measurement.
{"title": "SiHCl₃(g) → SiHCl₂* + Cl*, at two neighbouring top atoms (bare Si and bare Si) on otherwise H-covered Si(111)", "sort": "dissociative adsorption", "process": "epitaxy on Si from the vapour, or its doping, pretreatment or contamination", "equation": "SiHCl₃(g) → SiHCl₂* + Cl*", "surface": "H-covered Si(111): unreconstructed. Each dangling bond bears H, except at the reacting site. The site is two neighbouring top atoms (Si and Si), which are bare. What it costs to uncover a site isn't counted. In the equation, * marks a group on the surface.", "molecules": ["trichlorosilane"], "series": [{"series": "dissociative adsorption, as the face changes (reaction: SiHCl₃(g) → SiHCl₂* + Cl*; crystal: Si; cover of the other sites: H)", "what_changes": "the face", "here": "(111), at two neighbouring top atoms (bare Si and bare Si)"}, {"series": "dissociative adsorption, as the reaction changes (crystal: Si; face: (111); cover of the other sites: H; at two neighbouring top atoms (bare Si and bare Si))", "what_changes": "the reaction", "here": "SiHCl₃(g) → SiHCl₂* + Cl*"}], "method": {"slab": "The slab has 8 atomic layers, and was built at the bulk's r²SCAN+rVV10 lattice constants. Its lowest two layers are held, as is the underside's ending of H. The top's reconstruction and cover were chosen, and weren't tested against others. For this record DFT relaxed all but the 27 held atoms of the slab's 88 (Si₇₂H₁₆), in a periodic cell of 11.53 by 11.53 Å at 120° (1.15 nm²) that is 30 Å high.", "dft": "Plane-wave PAW DFT in our DFT code, with a cutoff of 510 eV (around which the plane waves fade out), a 2×2 mesh of k-points shifted from Γ by 0.5 and 0.5 of a step, Gaussian smearing of 0.02 eV and a dipole correction. Each gas is one molecule in a box, at the same cutoff. Structures were converged on r²SCAN+rVV10's own forces, to 0.03 eV/Å unless a doubt says otherwise, by our optimiser, in which a learned potential only chooses the next point. Each energy is then a single point with a search for lower electronic states, magnetic ones included. The values in HSE06-D3(BJ), rev-vdW-DF2 and RPBE are such single points on r²SCAN+rVV10's structures, and not those methods' own minima or saddles. RPBE has no dispersion term, so can put a state that dispersion binds, as it does a large adsorbed molecule, far too high.", "search": "Paths were searched with the potential PET-MAD (PET-MAD-S 1.6, learned from r²SCAN without spin), with D3(BJ) added. From 2 choices of reacting atoms it relaxed 98 poses with the bonds half made, tried to climb from 5 of them to saddles, and drove the bonds from 10 other starts, and found 11 paths, repeats included. 4 of the lowest paths were then tried in DFT. The record gives one that runs downhill from the gas if there is one, and otherwise the lowest, preferring those without side reactions. Each saddle has a negative curvature in DFT, and was followed down on both sides. A lower path, or another reaction altogether, may exist. Any barrier between the gas and the path's start wasn't searched for in DFT.", "zero_point_terms": "They are harmonic, from the vibrations of 12 atoms at and around the reacting bonds, with all the others held. Each is for r²SCAN+rVV10's own states, and needn't suit a method whose value is between others."}, "known_errors": ["This sort of step missed our check against measurements. Against 3 measured activation energies of hydrides' and HCl's sticking on Si(001) and Ge(001), with zero-point terms added and the lowest of our mechanisms for each, r²SCAN+rVV10 was off by 0.33 eV on average (98% of their mean size), and too low in each. On the same structures the error was 0.26 eV (77%) in HSE06-D3(BJ), 0.21 eV (62%) in rev-vdW-DF2, 0.19 eV (57%) in RPBE. An apparent activation energy of sticking is only a rough measure of the saddle's energy from the gas.", "In 94 random steps of this kind, a second search with two to four times the tries found a path more than 0.1 eV lower, or one with no barrier, in 6, where barriers averaged 1.0 eV. Six slower ones hadn't ended, and neither search can find a mechanism that wasn't among its routes.", "On our structures, mostly of non-metals, VASP's single points repeated 133 of r²SCAN+rVV10's barriers to 0.008 eV on average (1% of their mean size), and 159 reaction energies to 0.012 eV (1%). A finer k-mesh moved such values by under 0.01 eV on average (under 1%), and by 0.17 eV at most.", "Energies are electronic ones, extrapolated to no smearing, with no zero-point, thermal or entropy terms and no spin–orbit coupling. They hold for this slab and coverage, and the slab's size wasn't varied for this case."], "reacting_bonds": {"site_and_mechanism": "SiHCl₂ goes to a surface Si atom and Cl to the other", "bonds_to_form": ["Si89–Si1", "Cl90–Si5"], "bonds_to_break": ["Si89–Cl90"]}, "outcome": "One saddle was found on the path.", "values": [{"quantity": "barrier", "definition": "The energy of the saddle less that of the adsorbed complex. The path itself starts 0.21 eV above the latter, and no barrier between those two was calculated.", "eV": {"r²SCAN+rVV10": 0.33, "HSE06-D3(BJ)": 0.3, "rev-vdW-DF2": 0.09, "RPBE": 0.29}, "agreement": "The slab's 3 methods with dispersion span 0.24 eV, or 73% of r²SCAN+rVV10's value.", "zero_point_term_to_add_eV": {"r²SCAN+rVV10": -0.02}}, {"quantity": "saddle's energy from the gas", "definition": "The energy of the saddle less that of the reactants apart. It's negative where the saddle lies below the gas's level.", "eV": {"r²SCAN+rVV10": 0.0, "HSE06-D3(BJ)": -0.22, "rev-vdW-DF2": -0.27, "RPBE": 0.49}, "agreement": "The slab's 3 methods with dispersion span 0.27 eV.", "zero_point_term_to_add_eV": {"r²SCAN+rVV10": -0.01}}, {"quantity": "reverse barrier", "definition": "The energy of the saddle less that of the path's end.", "eV": {"r²SCAN+rVV10": 2.53, "HSE06-D3(BJ)": 2.58, "rev-vdW-DF2": 2.35, "RPBE": 2.23}, "agreement": "The slab's 3 methods with dispersion span 0.23 eV, or 9% of r²SCAN+rVV10's value.", "zero_point_term_to_add_eV": {"r²SCAN+rVV10": -0.04}}, {"quantity": "largest rise", "definition": "Each method's own largest rise from one state to a later one, between the reactants and the products, among the states that it calculated. In r²SCAN+rVV10 it's from the adsorbed complex to the saddle.", "eV": {"r²SCAN+rVV10": 0.33, "HSE06-D3(BJ)": 0.3, "rev-vdW-DF2": 0.09, "RPBE": 0.49}, "agreement": "The slab's 3 methods with dispersion span 0.24 eV, or 73% of r²SCAN+rVV10's value.", "zero_point_term_to_add_eV": {"r²SCAN+rVV10": -0.02}}, {"quantity": "adsorption energy", "definition": "The energy of the adsorbed complex less that of the reactants apart. It's negative where the gas binds, before it reacts. Only places near the reacting sites were searched.", "eV": {"r²SCAN+rVV10": -0.33, "HSE06-D3(BJ)": -0.52, "rev-vdW-DF2": -0.36, "RPBE": 0.2}, "agreement": "The slab's 3 methods with dispersion agree on the sign, and span 0.19 eV, or 58% of r²SCAN+rVV10's value. RPBE, without dispersion, has the opposite sign to r²SCAN+rVV10.", "zero_point_term_to_add_eV": {"r²SCAN+rVV10": 0.01}}, {"quantity": "reaction energy", "definition": "The energy of the path's end less that of the reactants apart. It's negative where the step releases energy. The product is the minimum in which this path ends, and may not be the lowest.", "eV": {"r²SCAN+rVV10": -2.53, "HSE06-D3(BJ)": -2.8, "rev-vdW-DF2": -2.61, "RPBE": -1.74}, "agreement": "The slab's 3 methods with dispersion agree on the sign, and span 0.27 eV, or 11% of r²SCAN+rVV10's value. RPBE, without dispersion, has the same sign as r²SCAN+rVV10.", "zero_point_term_to_add_eV": {"r²SCAN+rVV10": 0.03}}], "rate_constants": {"about": "log₁₀ of rates in s⁻¹ over one saddle at one site, by harmonic transition-state theory. Each takes its method's energies, and r²SCAN+rVV10's quantum vibrations of the atoms that the zero-point terms cover, with those under 50 cm⁻¹ raised to that. The spread is that of the methods with dispersion. It isn't the whole error, since tunnelling, other paths, anharmonic motion and the other atoms' entropy are left out. None is given where a barrier is too low for the theory, or from a molecule that the method binds by under 3kT. They haven't been checked against measurements, and aren't rates of growth or etching.", "tables": [{"of": "From the gas over the saddle. It's for a free site and an ideal gas at 1 Torr, and holds while adsorbed molecules mostly desorb again. None is given where they would mostly fill the site.", "rates": [{"celsius": 400, "log10_per_second": {"r²SCAN+rVV10": 0.8, "HSE06-D3(BJ)": 2.5, "rev-vdW-DF2": 2.8, "RPBE": -2.9}, "spread_in_decades": 2.0}, {"celsius": 600, "log10_per_second": {"r²SCAN+rVV10": 1.0, "HSE06-D3(BJ)": 2.3, "rev-vdW-DF2": 2.6, "RPBE": -1.8}, "spread_in_decades": 1.6}, {"celsius": 800, "log10_per_second": {"r²SCAN+rVV10": 1.2, "HSE06-D3(BJ)": 2.3, "rev-vdW-DF2": 2.5, "RPBE": -1.1}, "spread_in_decades": 1.3}, {"celsius": 1000, "log10_per_second": {"r²SCAN+rVV10": 1.3, "HSE06-D3(BJ)": 2.2, "rev-vdW-DF2": 2.4, "RPBE": -0.6}, "spread_in_decades": 1.1}]}, {"of": "From the adsorbed complex over the saddle. The molecule can desorb instead, so this doesn't rank gases by how readily they react.", "rates": [{"celsius": 400, "log10_per_second": {"r²SCAN+rVV10": 9.6, "HSE06-D3(BJ)": 9.8, "rev-vdW-DF2": 11.4, "RPBE": null}, "spread_in_decades": 1.8}, {"celsius": 600, "log10_per_second": {"r²SCAN+rVV10": 10.1, "HSE06-D3(BJ)": 10.3, "rev-vdW-DF2": 11.5, "RPBE": null}, "spread_in_decades": 1.4}, {"celsius": 800, "log10_per_second": {"r²SCAN+rVV10": 10.5, "HSE06-D3(BJ)": 10.6, "rev-vdW-DF2": 11.6, "RPBE": null}, "spread_in_decades": 1.1}, {"celsius": 1000, "log10_per_second": {"r²SCAN+rVV10": null, "HSE06-D3(BJ)": 10.9, "rev-vdW-DF2": 11.7, "RPBE": null}}]}, {"of": "Backwards from the path's end over the saddle.", "rates": [{"celsius": 400, "log10_per_second": {"r²SCAN+rVV10": -6.1, "HSE06-D3(BJ)": -6.5, "rev-vdW-DF2": -4.7, "RPBE": -3.9}, "spread_in_decades": 1.8}, {"celsius": 600, "log10_per_second": {"r²SCAN+rVV10": -1.8, "HSE06-D3(BJ)": -2.1, "rev-vdW-DF2": -0.7, "RPBE": 0.0}, "spread_in_decades": 1.4}, {"celsius": 800, "log10_per_second": {"r²SCAN+rVV10": 0.9, "HSE06-D3(BJ)": 0.7, "rev-vdW-DF2": 1.8, "RPBE": 2.4}, "spread_in_decades": 1.1}, {"celsius": 1000, "log10_per_second": {"r²SCAN+rVV10": 2.8, "HSE06-D3(BJ)": 2.6, "rev-vdW-DF2": 3.6, "RPBE": 4.0}, "spread_in_decades": 1.0}]}]}, "states": {"about": "All of these are r²SCAN+rVV10's, unless a key names another method. An atom's number is its place in the cell, and a bonded neighbour is any atom within about 1.3 times the sum of the covalent radii, which at a saddle can be a mere contact. Energies count from the surface before the step, with any arriving gas far away. An imaginary wavenumber is from DFT's curvature along a direction that the optimiser's model gave, so its size is a lower limit. Stiff vibrations are the harmonic ones above 1300 cm⁻¹, of the atoms around the reacting bonds alone. Bader's charges are left out where their basins were doubtful, and on a slab with covalent bonds between like atoms, where their signs can mislead. Löwdin's are on another scale, and are too positive by the electrons that their orbitals miss, as their mean shows. Atoms' moments are Hirshfeld's. A slab's gap and edges are those of the whole thin slab at its k-points, surface states and underside included, so they aren't the material's own. Those points omit Γ, so they can overstate even the slab's gap, and serve only to compare states. Where a molecule has no bound empty level, its LUMO is a state of its box. The dipole is the whole cell's, and is positive where its positive end is on top.", "in_order": [{"state": "the surface before the step", "is": "a minimum", "bonded_neighbours_Å": {"Si1": "Si10 2.33, Si14 2.33, Si13 2.33", "Si5": "Si18 2.33, Si14 2.33, Si17 2.33"}, "loewdin_charges_e": {"Si1": 0.03, "Si5": 0.03, "mean of all atoms": 0.04}, "moments_muB": {"cell": 0.0, "Si1": -0.58, "Si5": 0.58}, "gap_eV": {"r²SCAN+rVV10": 1.05, "HSE06-D3(BJ)": 1.42}, "band_edges_from_the_vacuum_eV": {"r²SCAN+rVV10": {"highest_filled": -5.02, "lowest_empty": -3.98}, "HSE06-D3(BJ)": {"highest_filled": -5.24, "lowest_empty": -3.82}}, "dipole_e_Å": -0.02}, {"state": "the arriving gas", "is": "a molecule of SiHCl₃", "lengths_Å": {"Si89–Cl90": 2.03}, "stiff_vibrations_per_cm": [2303], "bonded_neighbours_Å": {"Si89": "H93 1.47, Cl92 2.03, Cl90 2.03, Cl91 2.03", "Cl90": "Si89 2.03"}, "loewdin_charges_e": {"Si89": 1.09, "Cl90": -0.22, "mean of all atoms": 0.07}, "homo_lumo_gap_eV": {"r²SCAN+rVV10": 7.45, "HSE06-D3(BJ)": 8.21}}, {"state": "the adsorbed complex", "is": "a minimum off the path, the lowest that was found with the gas whole, which may lie at another site", "energy_eV": -0.33, "lengths_Å": {"Si89–Cl90": 2.04, "Si89–Si5": 3.68, "Cl90–Si1": 3.76}, "stiff_vibrations_per_cm": [2296], "bonded_neighbours_Å": {"Si1": "Si10 2.32, Si14 2.33, Si13 2.33", "Si5": "Si14 2.32, Si18 2.32, Si17 2.33", "Si89": "H93 1.47, Cl92 2.03, Cl91 2.03, Cl90 2.04", "Cl90": "Si89 2.04"}, "loewdin_charges_e": {"Si1": 0.03, "Si5": 0.01, "Si89": 1.06, "Cl90": -0.21, "mean of all atoms": 0.04}, "moments_muB": {"cell": 0.0, "Si1": -0.56, "Si5": 0.52}, "gap_eV": {"r²SCAN+rVV10": 1.07, "HSE06-D3(BJ)": 1.43}, "dipole_e_Å": -0.09}, {"state": "the path's start", "is": "a minimum", "energy_eV": -0.12, "lengths_Å": {"Si89–Si1": 3.98, "Cl90–Si5": 2.67, "Si89–Cl90": 2.1}}, {"state": "the saddle", "is": "a saddle", "energy_eV": 0.0, "lengths_Å": {"Si89–Si1": 3.21, "Cl90–Si5": 2.46, "Si89–Cl90": 2.17}, "angles_deg": {"Cl90–Si89–Si1": 88, "Si89–Cl90–Si5": 126}, "imaginary_wavenumber_per_cm": 106, "stiff_vibrations_per_cm": [2331], "bonded_neighbours_Å": {"Si1": "Si14 2.34, Si13 2.36, Si10 2.38", "Si5": "Si14 2.32, Si17 2.34, Si18 2.35, Cl90 2.46", "Si89": "H93 1.46, Cl91 2.02, Cl92 2.06, Cl90 2.17", "Cl90": "Si89 2.17, Si5 2.46"}, "loewdin_charges_e": {"Si1": -0.23, "Si5": 0.28, "Si89": 1.0, "Cl90": -0.1, "mean of all atoms": 0.04}, "gap_eV": {"r²SCAN+rVV10": 1.09, "HSE06-D3(BJ)": 1.5}, "dipole_e_Å": -0.04}, {"state": "the path's end", "is": "a minimum", "energy_eV": -2.53, "lengths_Å": {"Si89–Si1": 2.35, "Cl90–Si5": 2.09, "Si89–Cl90": 4.2}, "stiff_vibrations_per_cm": [2230], "bonded_neighbours_Å": {"Si1": "Si89 2.35, Si13 2.35, Si14 2.35, Si10 2.36", "Si5": "Cl90 2.09, Si14 2.34, Si18 2.35, Si17 2.35", "Si89": "H93 1.48, Cl92 2.05, Cl91 2.05, Si1 2.35", "Cl90": "Si5 2.09"}, "loewdin_charges_e": {"Si1": -0.01, "Si5": 0.38, "Si89": 0.8, "Cl90": -0.24, "mean of all atoms": 0.04}, "gap_eV": {"r²SCAN+rVV10": 1.26, "HSE06-D3(BJ)": 1.67}, "dipole_e_Å": -0.28}]}, "structures": {"about": "Positions in Å of the reacting groups and the atoms that hold them, with the vacuum along +z. The slab is periodic in its plane, so two bonded atoms may be printed a cell apart. The minima and saddles are r²SCAN+rVV10's.", "the path's start": "Si1 -0.02 2.19 18.04; Si5 1.93 5.48 17.28; Si10 0.01 0.09 16.95; Si13 -1.82 3.26 16.94; Si14 1.82 3.19 16.95; Si17 -0.04 6.67 16.88; Si18 3.89 6.68 16.87; Si89 0.88 4.52 21.14; Cl90 2.08 5.74 19.93; Cl91 1.96 2.90 21.66; Cl92 0.45 5.64 22.78; H93 -0.32 4.18 20.39", "the saddle": "Si1 0.03 2.28 17.97; Si5 1.90 5.46 17.35; Si10 0.01 0.11 16.98; Si13 -1.83 3.29 16.92; Si14 1.86 3.20 16.83; Si17 -0.04 6.67 16.88; Si18 3.87 6.67 16.94; Si89 0.52 3.69 20.81; Cl90 1.70 5.19 19.79; Cl91 1.57 1.99 21.17; Cl92 0.53 4.65 22.64; H93 -0.89 3.71 20.42", "the path's end": "Si1 -0.01 2.22 17.69; Si5 1.93 5.55 17.63; Si10 0.00 0.00 16.91; Si13 -1.93 3.34 16.92; Si14 1.93 3.32 16.93; Si17 -0.01 6.66 16.90; Si18 3.85 6.65 16.88; Si89 -0.21 1.97 20.01; Cl90 1.96 5.56 19.72; Cl91 1.60 1.49 20.86; Cl92 -0.97 3.61 20.97; H93 -1.13 0.86 20.32"}, "run_times": ["relaxations with the learned potential PET-MAD and D3(BJ) (88 atoms): 55 s on 8 vCPUs (AMD EPYC).", "r²SCAN+rVV10 relaxation in our DFT code, with the learned potential PET-MAD choosing the steps, 7 runs (88 to 93 atoms): 64 to 162 s each on 16 vCPUs (AMD EPYC).", "r²SCAN+rVV10 single point in our DFT code, with a search for lower electronic states, 10 runs (88 to 93 atoms): 105 to 241 s each on 16 vCPUs (AMD EPYC).", "search for the step's paths with the learned potential PET-MAD and D3(BJ) (93 atoms): 1,597 s on 16 vCPUs (Intel Xeon).", "r²SCAN+rVV10 relaxation of a molecule in our DFT code, with the learned potential PET-MAD choosing the steps (5 atoms): 15 s on 8 vCPUs (AMD EPYC).", "r²SCAN+rVV10 single point of a molecule in our DFT code, with a search for lower electronic states (5 atoms): 18 s on 8 vCPUs (AMD EPYC).", "r²SCAN+rVV10 search for saddles and their ends in our DFT code, with the learned potential PET-MAD choosing the steps (93 atoms): 2,046 s on 16 vCPUs (AMD EPYC).", "rev-vdW-DF2 single point of a molecule in our DFT code, with a search for lower electronic states (5 atoms): 12 s on 8 vCPUs (AMD EPYC).", "RPBE single point of a molecule in our DFT code, with a search for lower electronic states (5 atoms): 7 s on 8 vCPUs (AMD EPYC).", "HSE06-D3(BJ) single point of a molecule in our DFT code, with a search for lower electronic states (5 atoms): 16 s on 8 vCPUs (AMD EPYC).", "rev-vdW-DF2 single point in our DFT code, with a search for lower electronic states (88 atoms): 106 s on 16 vCPUs (AMD EPYC).", "RPBE single point in our DFT code, with a search for lower electronic states (88 atoms): 96 s on 16 vCPUs (AMD EPYC).", "HSE06-D3(BJ) single point in our DFT code, with a search for lower electronic states (88 atoms): 16 s on one H200.", "rev-vdW-DF2 single points on 3 structures in our DFT code, with a search for lower electronic states (93 atoms): 311 s on 16 vCPUs (AMD EPYC).", "RPBE single points on 3 structures in our DFT code, with a search for lower electronic states (93 atoms): 210 s on 16 vCPUs (AMD EPYC).", "HSE06-D3(BJ) single points on 3 structures in our DFT code, with a search for lower electronic states (93 atoms): 58 s on one H200.", "r²SCAN+rVV10 force constants by finite differences in our DFT code, 4 runs (88 to 93 atoms): 637 to 1,811 s each on 16 vCPUs (AMD EPYC).", "r²SCAN+rVV10 force constants by finite differences in our DFT code (5 atoms): 65 s on 8 vCPUs (AMD EPYC)."]}